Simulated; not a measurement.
{"formula": "C13H12O4", "space_group": "P2_1", "property": "electric field gradients and quadrupole couplings", "method": {"name": "r²SCAN+rVV10", "program": "dft", "known_error": "In our tests on 74 crystals, 83 quadrupole couplings of various elements lay typically 10% from the measured ones, and within 25% four times in five, though small ones can be far off."}, "notes": ["The gradients are for atoms at rest. Vzz is the tensor's principal value of largest size. A coupling is the size of eQVzz/h, for the isotope's tabulated quadrupole moment Q (Stone, IAEA, INDC(NDS)-0833, 2021). A site's number counts its element's sites in the structure's order.", "Our tests had no ²H. Where water or a CH₃, NH₃ or NH₄ group turns, a measured coupling is an average, and can be far smaller.", "The remaining notes are on the crystal's structure and ground state.", "In a crystal of molecules, the gap in r²SCAN+rVV10 was typically 35 to 45% narrower than by G₀W₀ in our tests."], "caution": "Some of these results are doubtful; see the notes after them.", "structure": {"cell": {"a": 9.63, "b": 4.61, "c": 11.672, "beta": 99.41}, "sites": [["C", "2a", 0.0516, -0.0201, 0.2902], ["C", "2a", 0.116, 0.1541, 0.3968], ["C", "2a", 0.163, 1, 0.0476], ["C", "2a", 0.1818, 0.8387, 0.2533], ["C", "2a", 0.2086, 0.1575, 0.9595], ["C", "2a", 0.2387, 0.0059, 0.1603], ["C", "2a", 0.2417, 0.9719, 0.4493], ["C", "2a", 0.2791, 0.8086, 0.6383], ["C", "2a", 0.331, 0.3231, 0.983], ["C", "2a", 0.3623, 0.1669, 0.1829], ["C", "2a", 0.3575, 0.1407, 0.5208], ["C", "2a", 0.3758, 0.0528, 0.6309], ["C", "2a", 0.4082, 0.3249, 0.0945], ["H", "2a", -0.0022, 0.1214, 0.2216], ["H", "2a", 0.0437, 0.1942, 0.4574], ["H", "2a", 0.0679, 0.8697, 0.0289], ["H", "2a", 0.1314, 0.3646, 0.6846], ["H", "2a", 0.1549, 0.3619, 0.3712], ["H", "2a", 0.1567, 0.6172, 0.223], ["H", "2a", 0.1496, 0.1491, 0.872], ["H", "2a", 0.3657, 0.4494, 0.9147], ["H", "2a", 0.4103, 0.3145, 0.4829], ["H", "2a", 0.423, 0.1663, 0.2697], ["H", "2a", 0.4478, 0.1357, 0.7043], ["H", "2a", 0.5054, 0.4474, 0.1118], ["O", "2a", 0.0422, 0.2625, 0.6825], ["O", "2a", 0.2028, 0.7604, 0.5322], ["O", "2a", 0.2652, 0.6593, 0.7212], ["O", "2a", 0.2859, 0.8199, 0.3582]], "relaxed_in": "r²SCAN+rVV10", "starting_structure": "a measured one from the Crystallography Open Database"}, "values": {"sites": {"C1": {"Vzz_1e21_V_per_m2": 2.97, "asymmetry": 0.43}, "C2": {"Vzz_1e21_V_per_m2": 1.44, "asymmetry": 0.56}, "C3": {"Vzz_1e21_V_per_m2": 2.66, "asymmetry": 0.2}, "C4": {"Vzz_1e21_V_per_m2": 4.33, "asymmetry": 0.08}, "C5": {"Vzz_1e21_V_per_m2": 3.24, "asymmetry": 0.04}, "C6": {"Vzz_1e21_V_per_m2": 2.54, "asymmetry": 0.53}, "C7": {"Vzz_1e21_V_per_m2": -4.04, "asymmetry": 0.73}, "C8": {"Vzz_1e21_V_per_m2": -3.52, "asymmetry": 0.85}, "C9": {"Vzz_1e21_V_per_m2": 3.15, "asymmetry": 0.02}, "C10": {"Vzz_1e21_V_per_m2": 2.63, "asymmetry": 0.17}, "C11": {"Vzz_1e21_V_per_m2": 3.83, "asymmetry": 0.43}, "C12": {"Vzz_1e21_V_per_m2": 2.58, "asymmetry": 0.71}, "C13": {"Vzz_1e21_V_per_m2": 3.08, "asymmetry": 0.12}, "H1": {"Vzz_1e21_V_per_m2": 2.62, "asymmetry": 0.07, "isotope": "2H", "quadrupole_coupling_size_MHz": 0.181, "highest_NQR_line_MHz": 0.139}, "H2": {"Vzz_1e21_V_per_m2": 2.72, "asymmetry": 0.02, "isotope": "2H", "quadrupole_coupling_size_MHz": 0.188, "highest_NQR_line_MHz": 0.142}, "H3": {"Vzz_1e21_V_per_m2": 2.82, "asymmetry": 0.08, "isotope": "2H", "quadrupole_coupling_size_MHz": 0.195, "highest_NQR_line_MHz": 0.15}, "H4": {"Vzz_1e21_V_per_m2": 3.62, "asymmetry": 0.16, "isotope": "2H", "quadrupole_coupling_size_MHz": 0.25, "highest_NQR_line_MHz": 0.197}, "H5": {"Vzz_1e21_V_per_m2": 2.79, "asymmetry": 0.04, "isotope": "2H", "quadrupole_coupling_size_MHz": 0.193, "highest_NQR_line_MHz": 0.147}, "H6": {"Vzz_1e21_V_per_m2": 2.63, "asymmetry": 0.08, "isotope": "2H", "quadrupole_coupling_size_MHz": 0.182, "highest_NQR_line_MHz": 0.14}, "H7": {"Vzz_1e21_V_per_m2": 2.77, "asymmetry": 0.06, "isotope": "2H", "quadrupole_coupling_size_MHz": 0.191, "highest_NQR_line_MHz": 0.146}, "H8": {"Vzz_1e21_V_per_m2": 2.84, "asymmetry": 0.05, "isotope": "2H", "quadrupole_coupling_size_MHz": 0.196, "highest_NQR_line_MHz": 0.15}, "H9": {"Vzz_1e21_V_per_m2": 2.85, "asymmetry": 0.02, "isotope": "2H", "quadrupole_coupling_size_MHz": 0.197, "highest_NQR_line_MHz": 0.149}, "H10": {"Vzz_1e21_V_per_m2": 2.94, "asymmetry": 0.06, "isotope": "2H", "quadrupole_coupling_size_MHz": 0.203, "highest_NQR_line_MHz": 0.155}, "H11": {"Vzz_1e21_V_per_m2": 2.9, "asymmetry": 0.04, "isotope": "2H", "quadrupole_coupling_size_MHz": 0.2, "highest_NQR_line_MHz": 0.153}, "H12": {"Vzz_1e21_V_per_m2": 2.87, "asymmetry": 0.06, "isotope": "2H", "quadrupole_coupling_size_MHz": 0.198, "highest_NQR_line_MHz": 0.152}, "O1": {"Vzz_1e21_V_per_m2": -17.0, "asymmetry": 0.89, "Vzz_axis": "at 89° to the line to its nearest atom, an H", "isotope": "17O", "quadrupole_coupling_size_MHz": 10.5, "highest_NQR_line_MHz": 2.82}, "O2": {"Vzz_1e21_V_per_m2": 14.0, "asymmetry": 0.59, "Vzz_axis": "at 36° to its shortest bond (to C)", "isotope": "17O", "quadrupole_coupling_size_MHz": 8.69, "highest_NQR_line_MHz": 2.46}, "O3": {"Vzz_1e21_V_per_m2": -13.9, "asymmetry": 0.11, "Vzz_axis": "at 89° to its shortest bond (to C)", "isotope": "17O", "quadrupole_coupling_size_MHz": 8.58, "highest_NQR_line_MHz": 2.57}, "O4": {"Vzz_1e21_V_per_m2": 18.2, "asymmetry": 0.88, "Vzz_axis": "at 33° to its shortest bond (to C)", "isotope": "17O", "quadrupole_coupling_size_MHz": 11.3, "highest_NQR_line_MHz": 3.04}}}, "ground_state": {"method": "r²SCAN+rVV10", "program": "dft", "energy_above_hull_meV_per_atom": 225, "magnetic_order": "none"}, "notes_on_the_results": {"notes": ["By Löwdin's projections, O1's p orbital along the axis of Vzz holds 1.91 electrons, and the two across it 1.50 each on average; O2's p orbital along the axis of Vzz holds 1.29 electrons, and the two across it 1.69 each on average; O4's p orbital along the axis of Vzz holds 1.24 electrons, and the two across it 1.75 each on average. These counts move charge from anions to cations, so they compare only between sites with like neighbours, and to about 0.03 electron. In our tests such counts followed large changes of a gradient, but not always those of about 10%.", "Where the asymmetry is near 1, Vzz's sign and axis say little.", "The remaining notes are on the crystal's structure and ground state.", "Its volume ends 8% smaller than in the measured structure from which it began. The calculation leaves out thermal and zero-point expansion."]}, "run_times": {"this_property": ["r²SCAN+rVV10 single point with electric field gradients (58 atoms, 84 k-points): 26 s on 16 vCPUs (AMD EPYC).", "r²SCAN+rVV10 single point (58 atoms, 84 k-points): 36 s on 16 vCPUs (AMD EPYC).", "Together these used 17 vCPU-minutes."]}}